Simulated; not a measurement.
{"formula": "Mg5Ga12Al2", "space_group": "C2/m", "property": "Bader charges", "method": {"name": "r²SCAN, with Bader's analysis of the density", "program": "our DFT code", "known_error": "In our tests on over 100 crystals, our DFT code's and VASP's mean charges of an element differed by 0.01 e in the median, and by about 0.3 e at most, in perchlorates, where our DFT code's match a calculation with all the electrons."}, "notes": ["Sites are numbered by element in the order of the structure's list, and are given only where an element's atoms differ by 0.05 e or more.", "A Bader charge is not an oxidation state: in a salt it's usually smaller, and in an alloy it also counts how the atoms share the space.", "Our own script averages the atoms' charges, and gives any maximum of the density on a bond between two like atoms of a non-metal or metalloid to those atoms.", "Electrons between the atoms, as in an electride, count as an atom's unless the density has a maximum there."], "structure": {"cell": {"a": 17.081, "b": 6.383, "c": 6.547, "beta": 97.41}, "sites": [["Mg", "2a", 0, 0, 0], ["Mg", "4i", 0.2453, 0, 0.9327], ["Mg", "4i", 0.2904, 0, 0.4557], ["Ga", "4i", 0.1309, 0, 0.5772], ["Ga", "4i", 0.4659, 0, 0.7969], ["Ga", "8j", 0.1113, 0.2987, 0.8377], ["Ga", "8j", 0.1485, 0.2071, 0.2277], ["Al", "4h", 0, 0.2308, 0.5]], "relaxed_in": "r²SCAN", "starting_structure": "a calculated one from the Alexandria database"}, "values": {"mean_charges_e": {"Mg": 1.52, "Ga": -0.78, "Al": 0.88}, "charges_of_unlike_sites_e": {"Ga1": -0.81, "Ga2": -0.41, "Ga3": -0.73, "Ga4": -1.0}, "mean_basin_volumes_Å3": {"Mg": 7.5, "Ga": 24.0, "Al": 14.3}}, "ground_state": {"method": "r²SCAN", "program": "our DFT code", "energy_above_hull_meV_per_atom": 107, "magnetic_order": "none"}, "run_times": {"this_property": ["Our DFT code, r²SCAN single point with Bader charges (19 atoms, 270 k-points): 15 s on 16 vCPUs (AMD EPYC)."]}}